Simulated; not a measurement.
{"formula": "Cs3Ag2MnBr9", "space_group": "P-3m1", "property": "orbital make-up of the electronic states", "method": {"name": "r²SCAN+U+rVV10 (U = 1.7 eV on Mn), with Löwdin's projections of the states", "program": "our DFT code", "known_error": "In our tests on eleven compounds of Cr to Ni, VASP's U, which acts on other orbitals than our DFT code's, gave the d states 1 to 9 points more of the valence edge, in one made the lowest empty state another band's, and moved the d states' centre up by up to 0.4 eV and the anion's p down by up to 0.6 in the five where those were compared, while another choice of orbitals often changes a share by 10 to 60% of itself."}, "notes": ["Our DFT code projects the states on free atoms' orbitals, made orthogonal by Löwdin's method, and our own script averages over energy, so counts and shares are approximate.", "A shell's centre is the mean energy of the middle 80% of its filled states, over all its element's atoms, and its marks are the means around their 10% and 90% points. Its count includes its share of the bonds, so a formally empty shell has one too.", "Energies are from the Fermi level, and states are counted down to −12 eV, or −17 for Cs 5p and Br 4p. A shell may have gaps between its marks, so its centre is a mean and needn't be a level. Weight in a distant band can pull a mark far out, and the centre too.", "The U lowers the filled states of the shell that it acts on and raises the empty ones, so these figures depend on its size.", "Densities of states are of both spins, and are converged to about 5%, except beside narrow peaks and in dips. Those at the Fermi level are averaged over about 0.1 eV, so beside a steep edge they take in its tail.", "The empty d shell of Cs isn't projected on, though those of Ca, Sr and Ba are. So the other atoms' figures take in part of that weight, and can read up to about a fifth higher than they would beside one of those three.", "The rest of the states lies in shells that aren't named, such as most elements' outer s, or in no orbital, as between the atoms. Most metals' empty p shells aren't projected on, so their neighbours' counts and shares take in part of that weight.", "These states are calculated without spin–orbit coupling, which would split Br 4p and Cs 5p.", "The remaining notes are on the crystal's structure and ground state.", "r²SCAN+U+rVV10 can choose the wrong magnetic order, or give one to a crystal that really has none."], "caution": "The crystal's structure or ground state is in some doubt; see the notes after the results.", "values": {"filled_shells": {"Cs 5p": {"electrons_per_atom": 6.0, "centre_eV": -7.03, "lower_mark_eV": -7.1, "upper_mark_eV": -6.9}, "Ag 4d": {"electrons_per_atom": 9.7, "centre_eV": -3.53, "lower_mark_eV": -4.7, "upper_mark_eV": -1.6}, "Mn 3d": {"electrons_per_atom": 5.2, "centre_eV": -3.86, "lower_mark_eV": -4.7, "upper_mark_eV": -1.7}, "Br 4p": {"electrons_per_atom": 5.6, "centre_eV": -1.98, "lower_mark_eV": -4.3, "upper_mark_eV": -0.9}}, "states_at_the_fermi_level_per_eV_per_atom": 0.27, "mean_states_per_eV_per_atom_in_ranges_from_the_fermi_level": {"−1.5 to 0 eV": 1.0, "−0.3 to 0 eV": 0.24, "0 to 0.3 eV": 0.24, "0 to 1.5 eV": 0.089}, "shares_at_the_fermi_level_percent": {"Br 4p": 69, "Ag 4d": 26, "Mn 3d": 3, "the rest": 3}, "states_at_the_fermi_level_per_eV_per_atom_of_its_element": {"Ag 4d": 0.52, "Mn 3d": 0.12, "Br 4p": 0.31}}, "structure": {"cell": {"a": 7.577, "c": 9.331}, "sites": [["Cs", "1a", 0, 0, 0], ["Cs", "2d", "1/3", "2/3", 0.333], ["Ag", "2d", "1/3", "2/3", 0.834], ["Mn", "1b", 0, 0, 0.5], ["Br", "3e", 0.5, 0, 0], ["Br", "6i", 0.1634, 0.8366, 0.6626]], "relaxed_in": "r²SCAN+U+rVV10 (U = 1.7 eV on Mn)", "starting_structure": "a calculated one from the Alexandria database"}, "ground_state": {"method": "r²SCAN+U+rVV10", "program": "our DFT code", "energy_above_hull_meV_per_atom": 16, "magnetic_order": "antiferromagnetic"}, "notes_on_the_results": {"notes": ["Within 1.5 eV of the Fermi level the density of states, per eV and atom and averaged over about 0.1 eV, is highest (2.00) at −1.35 eV. It stays above half of that from −1.93 to −0.78 eV, which reaches beyond those 1.5 eV. Within 1.5 eV of the Fermi level it is lowest (0.000) at the upper end of that range.", "The remaining notes are on the crystal's structure and ground state.", "The electrons with a U may settle in several states, and this is the lowest that a search found in this cell.", "The ground state's Fermi level lies about 0.5 eV below a gap of about 2.2 eV, with 4 holes between them for every 30 atoms.", "The crystal comes out as a metal with its U, which suits insulators: a U favours moments, and an order of charges or orbitals that would open a gap can be missed."]}, "run_times": {"this_property": ["Our DFT code, r²SCAN+U+rVV10 single point with density of states (30 atoms, 108 k-points, 400-point k-mesh for the density of states, spin-polarised): 5.1 min on 16 vCPUs (Intel Xeon)."]}}